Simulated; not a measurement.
{"formula": "Pd2Ag6Au", "space_group": "P4_2/mnm", "property": "electric field gradients and quadrupole couplings", "method": {"name": "r²SCAN", "program": "our DFT code", "known_error": "These runs use's own PAW data, which differ from the ground state's."}, "notes": ["The gradients are for atoms at rest. Vzz is the tensor's principal value of largest size. A coupling is the size of eQVzz/h, for the isotope's tabulated quadrupole moment Q (Stone, IAEA, INDC(NDS)-0833, 2021). A site's number counts its element's sites in the structure's order.", "Spin–orbit coupling is left out, which can move the gradients at and beside Au. In our tests it moved some heavy elements' by next to nothing, and Bi's in Bi₂Se₃ by over half."], "caution": "Some of these results are doubtful; see the notes after them.", "structure": {"cell": {"a": 8.617, "c": 4.045}, "sites": [["Pd", "4f", 0.3341, 0.3341, 0], ["Ag", "4g", 0.3328, 0.6672, 0], ["Ag", "8i", 0.0007, 0.6678, 0], ["Au", "2a", 0, 0, 0]], "relaxed_in": "r²SCAN", "starting_structure": "a calculated one from the Alexandria database"}, "values": {"sites": {"Pd": {"Vzz_1e21_V_per_m2": 1.12, "asymmetry": 0.12, "isotope": "105Pd", "quadrupole_coupling_size_MHz": 17.9, "highest_NQR_line_MHz": 5.37}, "Ag1": {"Vzz_1e21_V_per_m2": -2.21, "asymmetry": 0.49}, "Ag2": {"Vzz_1e21_V_per_m2": -1.52, "asymmetry": 0.12}, "Au": {"Vzz_1e21_V_per_m2": 7.25, "asymmetry": 0.1, "Vzz_axis": "at right angles to c", "isotope": "197Au", "quadrupole_coupling_size_MHz": 95.9, "highest_NQR_line_MHz": 48.0}}}, "ground_state": {"method": "r²SCAN", "program": "our DFT code", "energy_above_hull_meV_per_atom": 5, "magnetic_order": "none"}, "notes_on_the_results": {"notes": ["Among the atoms of Au, Vzz lies along 2 different directions.", "By Löwdin's projections in our DFT code, Au's d orbitals hold 9.79 electrons, and dxy + dx²−y² − (dxz + dyz)/2 − dz² is 0.00, with z along the axis of Vzz. These counts move charge from anions to cations, so they compare only between sites with like neighbours, and to about 0.03 electron. A positive imbalance makes Vzz more positive, but uneven p orbitals, which aren't counted, often outweigh it.", "The gradient at Pd is what is left of large parts that cancel. In our repeats of gradients over 0.3 × 10²¹ V/m² that passed our other checks, our DFT code's and VASP's sizes differed by over a quarter at 3 of 36 sites of Pd.", "The gradient at Au is less sure than the known error says. Those of linear gold(I) were 11 to 38% too small, and those of square-planar gold(III) up to 1.9 mm/s off, most of all where the measured one is near zero.", "At Pd, Ag1 and Ag2, a coarser mesh of k-points may change the gradient by up to a quarter, or by 0.04 × 10²¹ V/m² where it is small."]}, "run_times": {"this_property": ["Our DFT code, r²SCAN single point with electric field gradients (18 atoms, 648 k-points): 53 s on 4 vCPUs (Intel Xeon).", "Our DFT code, r²SCAN single point with electric field gradients on a coarser k-mesh as a check (18 atoms, 300 k-points): 74 s on 4 vCPUs (Intel Xeon).", "Our DFT code, r²SCAN single point (18 atoms, 300 k-points): 93 s on 4 vCPUs (Intel Xeon).", "Together these used 15 vCPU-minutes."]}}